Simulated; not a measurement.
{"series": "Permittivity and gap: Ruddlesden–Popper A₃Hf₂O₇, as a (001) film at −2% biaxial strain", "what_changes": "A", "about": "These values are gathered from the members' own records, and the series may have further members that aren't given here. A pair of members is compared in the methods that have both. The methods disagree on it if two put it in opposite orders, each by more than any stated margin, and it's otherwise too close to tell if one is within that margin. Signs are counted likewise. A percentage is null where the mean size is within the margin. Agreement between methods doesn't show that they're right.", "quantities": [{"quantity": "1000 over the static permittivity normal to the film", "methods_and_checks": ["DFT in VASP at 0 K, in small ordered cells, from structures that the learned potential PET-MAD proposed. Each functional has its own relaxations. A ferroelectric cell's permittivity is that of one frozen domain. So a dopant or strain that makes it more polar can lower it here, and yet raise it at room temperature, by bringing the Curie point nearer. No such permittivity has a check against measurements. Of the checks against measurements that bear on such cells, r²SCAN+rVV10 passed 2 and missed 1, as the members' records say."], "members": [{"member": "Ba", "note": "Its own record lists a doubt.", "r²SCAN+rVV10": 40.6, "PBEsol": 39.5, "LDA": 41.8}, {"member": "Ca", "note": "By formal charges, its ions' shifts give a polarisation in µC/cm² of 10.9 in r²SCAN+rVV10, 11.6 in PBEsol and 12.1 in the LDA.", "r²SCAN+rVV10": 45.1, "PBEsol": 39.7, "LDA": 38.0}, {"member": "Sr", "r²SCAN+rVV10": 60.7, "PBEsol": 56.7, "LDA": 60.0}], "agreement": {"margin": 0.6, "all methods": {"on_each_member's_sign": {"agree": 3, "disagree": 0}, "on_each_pair's_order": {"agree": 2, "disagree": 1}}, "PBEsol against r²SCAN+rVV10": {"on_each_member's_sign": {"agree": 3, "disagree": 0}, "on_each_pair's_order": {"agree": 2, "disagree": 0, "too_close_to_tell": 1}, "mean_difference": -3.5, "mean_absolute_difference_as_percent_of_the_mean_size": 7.2, "mean_absolute_difference_in_changes_between_members_as_percent_of_their_mean_size": 21.4}, "LDA against r²SCAN+rVV10": {"on_each_member's_sign": {"agree": 3, "disagree": 0}, "on_each_pair's_order": {"agree": 2, "disagree": 1}, "mean_difference": -2.2, "mean_absolute_difference_as_percent_of_the_mean_size": 6.1, "mean_absolute_difference_in_changes_between_members_as_percent_of_their_mean_size": 41.3}}}, {"quantity": "1000 over the mean static permittivity", "methods_and_checks": ["DFT in VASP at 0 K, in small ordered cells, from structures that the learned potential PET-MAD proposed. Each functional has its own relaxations. A ferroelectric cell's permittivity is that of one frozen domain. So a dopant or strain that makes it more polar can lower it here, and yet raise it at room temperature, by bringing the Curie point nearer. No such permittivity has a check against measurements. Of the checks against measurements that bear on such cells, r²SCAN+rVV10 passed 2 and missed 1, as the members' records say."], "members": [{"member": "Ba", "note": "Its own record lists a doubt.", "r²SCAN+rVV10": 39.9, "PBEsol": 34.8, "LDA": 36.1}, {"member": "Ca", "note": "By formal charges, its ions' shifts give a polarisation in µC/cm² of 10.9 in r²SCAN+rVV10, 11.6 in PBEsol and 12.1 in the LDA.", "r²SCAN+rVV10": 46.9, "PBEsol": 42.3, "LDA": 42.2}, {"member": "Sr", "r²SCAN+rVV10": 39.7, "PBEsol": 37.6, "LDA": 39.1}], "agreement": {"margin": 0.5, "all methods": {"on_each_member's_sign": {"agree": 3, "disagree": 0}, "on_each_pair's_order": {"agree": 2, "disagree": 0, "too_close_to_tell": 1}}, "PBEsol against r²SCAN+rVV10": {"on_each_member's_sign": {"agree": 3, "disagree": 0}, "on_each_pair's_order": {"agree": 2, "disagree": 0, "too_close_to_tell": 1}, "mean_difference": -3.93, "mean_absolute_difference_as_percent_of_the_mean_size": 9.3, "mean_absolute_difference_in_changes_between_members_as_percent_of_their_mean_size": 41.7}, "LDA against r²SCAN+rVV10": {"on_each_member's_sign": {"agree": 3, "disagree": 0}, "on_each_pair's_order": {"agree": 2, "disagree": 0, "too_close_to_tell": 1}, "mean_difference": -3.03, "mean_absolute_difference_as_percent_of_the_mean_size": 7.2, "mean_absolute_difference_in_changes_between_members_as_percent_of_their_mean_size": 56.9}}}, {"quantity": "the permittivity between fields of ±1 MV/cm normal to the film", "methods_and_checks": ["DFT in VASP at 0 K, in small ordered cells, from structures that the learned potential PET-MAD proposed. Each functional has its own relaxations. For such cells it has no check against measurements."], "members": [{"member": "Ba", "note": "Its own record lists a doubt.", "r²SCAN+rVV10": 24.4, "PBEsol": 25.4, "LDA": 23.9}, {"member": "Ca", "r²SCAN+rVV10": 22.0, "PBEsol": 25.1, "LDA": 26.1}, {"member": "Sr", "r²SCAN+rVV10": 16.5, "PBEsol": 17.7, "LDA": 16.7}], "agreement": {"margin": 0.7, "all methods": {"on_each_member's_sign": {"agree": 3, "disagree": 0}, "on_each_pair's_order": {"agree": 2, "disagree": 1}}, "PBEsol against r²SCAN+rVV10": {"on_each_member's_sign": {"agree": 3, "disagree": 0}, "on_each_pair's_order": {"agree": 2, "disagree": 0, "too_close_to_tell": 1}, "mean_difference": 1.77, "mean_absolute_difference_as_percent_of_the_mean_size": 8.4, "mean_absolute_difference_in_changes_between_members_as_percent_of_their_mean_size": 26.6}, "LDA against r²SCAN+rVV10": {"on_each_member's_sign": {"agree": 3, "disagree": 0}, "on_each_pair's_order": {"agree": 2, "disagree": 1}, "mean_difference": 1.27, "mean_absolute_difference_as_percent_of_the_mean_size": 7.6, "mean_absolute_difference_in_changes_between_members_as_percent_of_their_mean_size": 58.2}}}, {"quantity": "the gap, in eV", "methods_and_checks": ["DFT in VASP at 0 K, in small ordered cells, from structures that the learned potential PET-MAD proposed. Each functional has its own relaxations, but for the hybrids and any G₀W₀, which are on the r²SCAN+rVV10 structures. Of the checks against measurements that bear on such cells, HSE06 passed 1 and missed none, as the members' records say."], "members": [{"member": "Ba", "note": "Its own record lists a doubt.", "r²SCAN+rVV10": 4.08, "PBEsol": 3.67, "LDA": 3.58, "HSE06": 5.2, "dielectric-dependent hybrid": 5.65}, {"member": "Ca", "r²SCAN+rVV10": 5.06, "PBEsol": 4.44, "LDA": 4.4, "HSE06": 6.22, "dielectric-dependent hybrid": 6.85}, {"member": "Sr", "r²SCAN+rVV10": 4.88, "PBEsol": 4.25, "LDA": 4.25, "HSE06": 5.92, "dielectric-dependent hybrid": 6.51}], "agreement": {"margin": 0.02, "all methods": {"on_each_member's_sign": {"agree": 3, "disagree": 0}, "on_each_pair's_order": {"agree": 3, "disagree": 0}}, "PBEsol against r²SCAN+rVV10": {"on_each_member's_sign": {"agree": 3, "disagree": 0}, "on_each_pair's_order": {"agree": 3, "disagree": 0}, "mean_difference": -0.553, "mean_absolute_difference_as_percent_of_the_mean_size": 11.8, "mean_absolute_difference_in_changes_between_members_as_percent_of_their_mean_size": 22.4}, "LDA against r²SCAN+rVV10": {"on_each_member's_sign": {"agree": 3, "disagree": 0}, "on_each_pair's_order": {"agree": 3, "disagree": 0}, "mean_difference": -0.597, "mean_absolute_difference_as_percent_of_the_mean_size": 12.8, "mean_absolute_difference_in_changes_between_members_as_percent_of_their_mean_size": 16.3}, "HSE06 against r²SCAN+rVV10": {"on_each_member's_sign": {"agree": 3, "disagree": 0}, "on_each_pair's_order": {"agree": 3, "disagree": 0}, "mean_difference": 1.11, "mean_absolute_difference_as_percent_of_the_mean_size": 23.7, "mean_absolute_difference_in_changes_between_members_as_percent_of_their_mean_size": 12.2}, "dielectric-dependent hybrid against r²SCAN+rVV10": {"on_each_member's_sign": {"agree": 3, "disagree": 0}, "on_each_pair's_order": {"agree": 3, "disagree": 0}, "mean_difference": 1.66, "mean_absolute_difference_as_percent_of_the_mean_size": 35.6, "mean_absolute_difference_in_changes_between_members_as_percent_of_their_mean_size": 22.4}}}]}